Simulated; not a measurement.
{"formula": "Lu2Si2O7", "space_group": "C2/m", "property": "point defect", "of": {"defect": "interstitial O"}, "method": {"name": "r²SCAN supercell at one k-point, searched from several starting structures in PBEsol, relaxed in VASP, given its energies by single points in our DFT code, corrected for its size, and set against HSE06's band edges, with VASP's changes of energy in a larger supercell of 132 atoms", "program": "VASP 6.6.1 for the supercells' structures, with our DFT code for their energies, our DFT code for the band edges and the permittivity, and pydefect 0.10.1 for the correction", "known_error": "This sort of defect wasn't checked systematically, but donors' levels deeper than 0.1 eV were 0.4 eV from measured ones on average, and anion vacancies' 0.6 eV; formation energies were 0.5 eV off for Schottky and Frenkel pairs, nearly all in halides, and a like calculation of neutral oxygen vacancies was 0.8 eV off; those tests had no larger supercell. All those tests but the oxygen vacancies' had VASP's energies for the supercells, and not our DFT code's. The cells weren't relaxed again in our DFT code, which would usually change the energies only slightly. A capture's relaxation and emission peak are more sensitive to that."}, "notes": ["Charges from +2 to −2 were calculated, in a supercell of 66 atoms whose images lie 9.5 Å apart. There, at one mean-value k-point, away from Γ, VASP relaxed 36 defect structures with PBEsol, and then, with r²SCAN, the best at each charge that the defect held. A relaxation stops, often at its first step in the second functional, once it is predicted to gain under 4 meV more in the first or 8 meV in the second, and that gain is counted. One that runs out of steps may have up to 50 meV left. The size correction (after Kumagai and Oba) uses a static permittivity of 7.8 to 9.3 by axis.", "The remaining notes are on the crystal's structure and ground state.", "The gap in r²SCAN is typically 20 to 30% too narrow, by our tests."], "caution": "Some of these results are doubtful; see the notes after them.", "values": {"host_band_gap_eV": 6.54, "stable_charges": [2, 1, 0, -2], "further_charges_may_be_stable": true, "transition_levels": [{"charges": "+2/+1", "above_valence_band_eV": 0.42, "below_conduction_band_eV": 6.12}, {"charges": "+1/0", "above_valence_band_eV": 1.26, "below_conduction_band_eV": 5.27}, {"charges": "0/-2", "above_valence_band_eV": 2.64, "below_conduction_band_eV": 3.9}], "formation_energy_with_fermi_level_at_valence_band_top_eV": {"+2": 1.04, "+1": 1.46, "0": 2.73, "-1": 5.46, "-2": 8.0}, "formation_energy_with_fermi_level_in_mid_gap_eV": 1.46, "growth_for_these_energies": {"favours_the_defect": "most", "chemical_potentials_from_elements_at_0_K_eV": {"O": -1.1}, "in_equilibrium_with": ["O₂ gas at 1000 K and 1 bar"]}, "opposite_growth": {"chemical_potentials_from_elements_at_0_K_eV": {"O": -4.69}, "in_equilibrium_with": ["elemental Si", "solid Lu₂SiO₅ from the Materials Project"], "adds_to_formation_energy_eV": 3.59}, "unpaired_electrons": {"+2": 0, "+1": 1, "0": 0, "-2": 0}, "capture_of_a_carrier": {"charge_before": 0, "captures": "electron", "zero_phonon_line_eV": 3.8, "relaxation_energy_eV": null, "mean_phonon_energy_meV": null, "huang_rhys_factor": null, "classical_barrier_to_nonradiative_capture_eV": null, "emission_peak_if_radiative_eV": null, "emission_width_at_300_K_eV": null}}, "structure": {"cell": {"a": 6.758, "b": 8.831, "c": 4.727, "beta": 102.09}, "sites": [["Lu", "4g", 0, 0.3076, 0], ["Si", "4i", 0.22, 0, 0.4113], ["O", "2c", 0, 0, 0.5], ["O", "4i", 0.3846, 0, 0.7153], ["O", "8j", 0.2362, 0.1515, 0.2197]], "relaxed_in": "r²SCAN", "starting_structure": "a measured one from the Crystallography Open Database"}, "ground_state": {"method": "r²SCAN", "program": "our DFT code", "energy_above_hull_meV_per_atom": 0, "magnetic_order": "none"}, "notes_on_the_results": {"notes": ["Aligned by the mean electrostatic potential, HSE06's valence-band top lies 0.88 eV below r²SCAN's, and its conduction-band bottom 0.34 eV above r²SCAN's, whose gap is 5.31 eV with the supercell's settings. Unless it is said below, a deep level stays put while those edges move, so its depth changes by that edge's shift.", "The formation energies and levels are from single points in our DFT code with r²SCAN, at the same k-point, on the structures that VASP relaxed: the perfect cell's and the defect's at charges of +2, +1, 0, −1 and −2. The elements' energies are our DFT code's too, as the chemical potentials are. The structures, the spins, the orbitals that decide which states count, the changes in the larger supercell and the relaxation that follows a capture are VASP's. So are r²SCAN's own gap and band edges above, and the energy by which the perfect crystal traps a carrier, which therefore compares only roughly with the energies here.", "With r²SCAN, VASP also relaxed the states that are stable or nearly so in a larger supercell, of 132 atoms whose images lie 12.6 Å apart, and corrected them likewise. That changed their energies by +0.13 eV at +2, 0.00 eV at +1, −0.04 eV at 0, −0.04 eV at −1 and −0.04 eV at −2. The results include those changes, while the structures, the relaxation that follows a capture and any other state's energy are the first cell's. Counting from the valence-band top, the first cell alone gave (+2/+1) at 0.55 eV; (+1/0) at 1.31 eV; (0/−2) at 2.64 eV. A still larger cell might move (+2/+1) by up to as much again, either way.", "The level (0/−2) takes more than one electron at once, but there the charge −1 lies 0.10 eV higher, so near that a negative U isn't shown.", "At a charge of −2, it has 2 Si at 1.77 to 1.84 Å and 1 Lu at 2.48 Å, and one O atom has moved 1.1 Å away from it. At a charge of 0, it has 1 O at 1.51 Å. At a charge of +1, with one unpaired electron and 93% of the atoms' spin on two O, it has 1 O at 1.32 Å. At a charge of +2, it has 1 O at 1.26 Å, and 2 Si atoms have moved 0.8 Å away from it.", "From its element at 0 K, whatever else that would form, it costs 1.10 eV less.", "At a charge of 0 the defect can capture an electron from the conduction-band bottom, which frees 3.80 eV. The energy that the atoms then give to phonons is uncertain, since before they move the captured carrier may lie partly in a band, so it isn't given, and nor is what follows from it. Any error in HSE06's gap passes into these energies. This capture is at the level (0/−1), 2.73 eV above the valence-band top and 3.80 eV below the conduction-band bottom. That isn't among the levels above, since the state at a charge of −1 misses being stable by 0.10 eV where it comes nearest. In that state, with one unpaired electron and 87% of the atoms' spin on two O, it has 1 Si at 1.78 Å, 1 O at 2.10 Å and 2 Lu at 2.36 to 2.61 Å, and one O atom has moved 0.9 Å away from it.", "O₂ is taken as no richer than at 1000 K and 1 bar, and all else is at 0 K. With the Fermi level less than 2.54 eV below the conduction-band bottom its energy is below zero, so it would form until it had pushed the Fermi level back.", "The level (+2/+1) lies inside r²SCAN's own valence band, and would leave the gap if it moved with that edge to HSE06's. By this method, the last hole at a charge of +2 is bound hardly more deeply, if at all, than one that traps itself in the perfect crystal, which gains 0.83 eV with its self-interaction avoided. So it may belong or pass to the host, and that charge may not be stable. Each charge's spin was chosen in PBEsol, at a k-point that splits degenerate levels, so a higher one may be the true one. Only its likeliest places were calculated, so a lower one may have been missed. Only the nearest neighbours are listed, so longer bonds may be left out. HSE06 often makes so wide a gap too narrow, by a few tenths of an eV or, in the widest, by over 2 eV, so levels may lie further from one edge or both than is given, and one just inside the true gap may be missed. The edges' error also passes into the formation energies of charged states, and of those with a shallow or localised carrier."]}, "run_times": {"this_property": ["Our DFT code, r²SCAN single point, 7 runs: from 6 s (11 atoms, 75 k-points) to 83 s (67 atoms, 1 k-point, spin-polarised, charged cell) on 4 vCPUs (Intel Xeon), summing to 5.7 min.", "Our DFT code, HSE06 single point with band energies (11 atoms, 36 k-points, bands at 4 k-points): 41 s on 16 vCPUs (AMD EPYC).", "Our DFT code, r²SCAN single point with band energies (11 atoms, 144 k-points, bands at 4 k-points): 12 s on 4 vCPUs (AMD EPYC).", "Our DFT code, r²SCAN DFPT Γ-point phonons, permittivity and Born charges with their ground state (11 atoms, 75 k-points, further k-points of its own for the field's response): 27 s on 16 vCPUs (AMD EPYC).", "pydefect, finite-size charge corrections, 35 runs: 1 to 3 s each on 4 vCPUs, summing to 78 s.", "Its runs, timed or not, include those on the perfect crystal, and any on an element, but not those behind its hull of competing phases."]}}